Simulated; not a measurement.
{"formula": "Ba2PaPuO6", "space_group": "P2_1/c", "property": "relaxed structure and formation energy", "method": {"name": "r²SCAN+U (U = 1 eV on Pu)", "program": "dft", "known_error": "On 18 oxides and halides of Np and Pu in our tests, each left out of the fit of its elements' energies, it missed measured formation enthalpies by 0.04 eV per atom on average, but, partly against estimated enthalpies, it put some halides 0.05 to 0.27 too low."}, "notes": ["A learned potential took the relaxation's first steps, and DFT finished it. No distortion of lower symmetry was looked for, except any that an order of spins or orbitals brings, so the crystal may be unstable against one.", "The values with spin–orbit coupling rest on a further run, with no atom moved and the spins started along c. All the others leave it out.", "The hull is built from a list of measured and predicted phases of these elements, in the same method. Most of those were relaxed by a learned potential and then loosely by DFT, which in a few left the potential's cell as it was.", "The energies of the metals with a U, and of O₂, F₂ and Cl₂, each have a shift that is fitted to measured formation enthalpies.", "The density takes Pu's mass number as 244.", "A label such as O1 counts that element's sites, in the structure's order.", "Through its 9 O, Ba shares faces with 1 Pa and 1 Pu, edges with 6 Ba, 3 Pa and 3 Pu, and corners with 6 Ba. Through its 6 O, Pa shares faces with 2 Ba, edges with 6 Ba, and corners with 6 Pu. Through its 6 O, Pu shares faces with 2 Ba, edges with 6 Ba, and corners with 6 Pa.", "The formation energy is relative to bcc Ba, tetragonal Pa, Pu's fitted energy and O₂'s fitted energy.", "Few compounds of Pa have been made, so a missing competing phase is likelier than usual.", "The moments on plutonium are the spins alone, without the orbital moment, which opposes the spin and is usually as large or larger. The real moments on plutonium, and their order, may be quite different, or they may vanish. With five 5f electrons plutonium's real moment is about 1 μB at most, and with six it is zero, so a larger spin here doesn't mean a larger real moment.", "Protactinium and plutonium have no stable isotopes, so this crystal is radioactive.", "The formation energy isn't corrected for spin–orbit coupling.", "In our tests on NpO₂ and PuO₂, the gap in r²SCAN+U was 0.9 to 1.4 eV too narrow (against the measured gaps in McCleskey et al., J. Appl. Phys. 113, 013515, 2013).", "With spin–orbit coupling a gap in r²SCAN+U is usually too narrow, so it needn't be nearer the real one than the gap without.", "r²SCAN+U can choose the wrong magnetic order, or give one to a crystal that really has none."], "caution": "Some of these results are doubtful; see the notes after them.", "structure": {"cell": {"a": 6.269, "b": 6.268, "c": 10.858, "beta": 125.21}, "sites": [["Ba", "4e", 0.2414, 0.0254, 0.7506], ["Pa", "2a", 0, 0, 0], ["Pu", "2d", 0.5, 0, 0.5], ["O", "4e", 0.1629, 0.229, 0.4511], ["O", "4e", 0.2261, 0.7123, 0.4564], ["O", "4e", 0.3235, 0.0235, 0.2381]], "relaxed_in": "r²SCAN+U (U = 1 eV on Pu)", "before_relaxation": {"source": "a guess, made by putting other elements into another crystal's structure, and relaxing or resizing it with learned potentials", "space_group": "P2_1/c", "cell": {"a": 6.273, "b": 6.257, "c": 10.812, "beta": 125.37}, "sites": [["Ba", "4e", 0.2402, 0.0259, 0.7501], ["Pa", "2a", 0, 0, 0], ["Pu", "2d", 0.5, 0, 0.5], ["O", "4e", 0.163, 0.2309, 0.4496], ["O", "4e", 0.2207, 0.7149, 0.454], ["O", "4e", 0.3264, 0.0247, 0.2402]]}}, "values": {"formation_energy_eV_per_atom": -3.6, "energy_above_hull_meV_per_atom": 0, "band_gap_eV": 1.52, "gap_is_direct": true, "least_direct_gap_eV": 1.52, "density_g_per_cm3": 8.06, "volume_Å3_per_atom": 17.43, "magnetic_order": "antiferromagnetic", "kind_of_order_is_decided_in_this_method": false, "net_moment_μB_per_formula_unit": 0.0, "band_gap_with_spin_orbit_eV": 1.17, "dimensions_of_bonding": 3, "is_polar": false, "nearest_neighbours_Å": {"Pa–O": 2.18, "Pu–O": 2.34, "Ba–O": 2.68}, "neighbours": {"Ba": "9 O at 2.68 to 3.49 Å [3 more O at 3.63 to 3.73 Å]", "Pa": "6 O (2 at 2.18, 2 at 2.19 and 2 at 2.20 Å) [PaO₆ octahedron]", "Pu": "6 O (2 at 2.34, 2 at 2.35 and 2 at 2.39 Å) [PuO₆ octahedron]", "O1": "1 Pa at 2.20 Å, 1 Pu at 2.35 Å and 3 Ba (1 at 2.71, 1 at 2.93 and 1 at 3.26 Å)", "O2": "1 Pa at 2.19 Å, 1 Pu at 2.34 Å and 3 Ba (1 at 2.73, 1 at 2.96 and 1 at 3.22 Å)", "O3": "1 Pa at 2.18 Å, 1 Pu at 2.39 Å and 3 Ba (1 at 2.68, 1 at 2.89 and 1 at 3.49 Å)"}, "shortest_distances_of_other_pairs_Å": {"Ba–Pu": 3.71, "Ba–Pa": 3.71}, "lowest_mixture_of_other_formulas": [{"formula": "Ba4Pa2O9", "space_group": "P2_1/c", "share_of_atoms": 0.75, "formation_energy_eV_per_atom": -3.578, "structure_is_by_analogy": true}, {"formula": "Pu2O3", "space_group": "Ia-3", "share_of_atoms": 0.25, "formation_energy_eV_per_atom": -3.512, "structure_is_from": "the Materials Project"}], "energy_above_that_mixture_meV_per_atom": -38}, "measured": ["Measured on Ba2PuPaO6 (cubic, Fm-3m): density 8.34 g/cm³."], "notes_on_the_results": {"notes": ["The lowest orders that were compared lie within 1 meV per magnetic atom of each other, so in this method the crystal would order only below about 10 K, if at all, unless other pairs of spins couple more strongly.", "Learned potentials relaxed some other structures of this formula and put them higher, and DFT didn't calculate them. The nearest is in space group Fm-3m, and is estimated to lie about 70 meV per atom higher.", "The relaxed crystal is itself among the listed phases, one built by analogy with a form of Ba₂CaUO₆.", "The magnetic order is undecided, since the lowest states are too close to rank with confidence.", "Occupations of the f shells' natural orbitals, out of 1 for each spin, with U = 1 eV on Pu: Pu, majority 1.00, 0.99 × 3, 0.98, 0.08, 0.07 and minority 0.06, 0.05, 0.04, 0.02 × 3, 0.00. These 5f orbitals are found without spin–orbit coupling, which would mix them, so the real states are combinations of them.", "The electrons with a U may settle in several states, and this is the lowest that a search found in this cell.", "The band gap is direct, at the zone-boundary point k = (0.5, 0, 0). The valence bands are as high at a point near k = (0.3, 0.22, −0.42), to within 0.01 eV. Here k is in the reciprocal axes of the conventional cell."]}, "run_times": {"relaxation_and_ground_state": ["The learned potential PET-OMat, first guess at the structure, which DFT may not use (20 atoms): 17 s on 4 vCPUs (AMD EPYC).", "r²SCAN+U single point, 7 runs (20 atoms, spin-polarised): from 62 s (18 k-points, light settings) to 6.5 min (36 k-points) on 4 vCPUs (Intel Xeon), summing to 16 min.", "r²SCAN+U single point, 9 runs (spin-polarised): from 40 s (20 atoms, 24 k-points, light settings) to 2.9 min (20 atoms, 120 k-points) on 16 vCPUs (Intel Xeon), summing to 11 min.", "r²SCAN+U search for the lowest filling of the orbitals, 2 runs (20 atoms, 8 k-points, spin-polarised, light settings): 59 s to 2.3 min each on 4 vCPUs (Intel Xeon).", "r²SCAN+U relaxation (20 atoms, 36 k-points, spin-polarised, 8 steps): 3.5 min on 16 vCPUs (Intel Xeon).", "r²SCAN+U single point with band energies, 3 runs (20 atoms, spin-polarised): from 48 s (24 k-points, bands at 19 k-points) to 1.9 min (120 k-points, bands at 128 k-points) on 16 vCPUs, summing to 4.4 min.", "r²SCAN+U+SOC single point with band energies, 2 runs (20 atoms, 24 k-points): 5.2 min (bands at 19 k-points) and 18 min (with a search for the band edges over many further k-points) on 16 vCPUs (Intel Xeon).", "Together these used 13 vCPU-hours."]}}